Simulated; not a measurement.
{"formula": "BiInSn2Se5", "space_group": "Cmc2_1", "property": "one free layer's structure and bands, and the energy to peel it off the crystal", "method": {"name": "r²SCAN+rVV10, with HSE06 for the gap that is marked so", "program": "dft", "known_error": "In our tests its exfoliation energies lay within the wide scatter of measurements for three crystals and 35% under the one measurement for a fourth, the gaps of 11 monolayers were on average a fifth narrower than tunnelling spectra give on a substrate (which itself narrows them), and the ionisation energies of three dichalcogenides were within 0.15 eV of the usual values on a substrate, so that with the narrow gaps their affinities came out 0.4 to 0.6 eV too large, while wide-gap BN's ionisation energy was 1.5 eV too small. Those tests were all without HSE06."}, "notes": ["X lies along the layer's a, and Y along its b.", "The layer's other figures leave out spin–orbit coupling.", "The layer was relaxed with about 14 Å of vacuum between its images, keeping its symmetry, and wasn't tested for distortions or unstable vibrations. Its cell is converged to about 0.3% by its stress, with any steps made between relaxations in fixed cells.", "The space group and the ground state are the bulk crystal's, as are the sizes of the errors in the later notes, though their warnings about the method hold for the layer too.", "The remaining notes are on the crystal's structure and ground state.", "Without spin–orbit coupling, the gap in r²SCAN+rVV10 of a compound of Pb, Bi or Po can be far wider than the real one, as it is in PbTe and Bi₂Te₃.", "With spin–orbit coupling a gap in r²SCAN+rVV10 is usually too narrow, so it needn't be nearer the real one than the gap without."], "caution": "Some of these results are doubtful; see the notes after them.", "structure": {"free_layer": {"layer_group_in_its_standard_setting": "pm2_1b", "cell": {"a": 3.989, "b": 14.005, "gamma": 90.0}, "columns": ["element", "x", "y", "height_Å"], "atoms": [["Bi", 0.0, 0.0095, -3.731], ["Bi", 0.0, 0.5095, 3.731], ["In", 0.5, 0.8623, -1.458], ["In", 0.5, 0.3623, 1.458], ["Sn", 0.5, 0.1974, -5.996], ["Sn", 0.0, 0.2744, -1.516], ["Sn", 0.0, 0.7744, 1.516], ["Sn", 0.5, 0.6974, 5.996], ["Se", 0.0, 0.0672, -6.439], ["Se", 0.5, 0.8659, -4.075], ["Se", 0.5, 0.1681, -3.277], ["Se", 0.0, 0.9687, -0.683], ["Se", 0.5, 0.7027, -0.179], ["Se", 0.5, 0.2028, 0.179], ["Se", 0.0, 0.4687, 0.683], ["Se", 0.5, 0.6681, 3.277], ["Se", 0.5, 0.3659, 4.075], ["Se", 0.0, 0.5672, 6.439]], "relaxed_in": "r²SCAN+rVV10"}, "bulk_crystal": {"cell": {"a": 4.088, "b": 18.462, "c": 13.318}, "sites": [["Bi", "4a", 0, 0.2007, 0], ["In", "4a", 0, 0.4545, 0.4041], ["Sn", "4a", 0, 0.1284, 0.2946], ["Sn", "4a", 0, 0.1374, 0.6451], ["Se", "4a", 0, 0.0351, 0.0236], ["Se", "4a", 0, 0.2902, 0.6595], ["Se", "4a", 0, 0.3172, 0.3458], ["Se", "4a", 0, 0.3547, 0.9999], ["Se", "4a", 0, 0.4714, 0.7431]], "relaxed_in": "r²SCAN+rVV10", "starting_structure": "a calculated one from the Alexandria database"}}, "values": {"exfoliation_energy_meV_per_Å2": 44.2, "exfoliation_energy_meV_per_atom": 134, "exfoliation_energy_without_relaxing_the_layer_meV_per_Å2": 54.5, "layer_band_gap_eV": 1.49, "layer_gap_is_direct": false, "layer_least_direct_gap_eV": 1.6, "layer_valence_top_at": "a point 0.2 of the way from Γ to X", "layer_conduction_bottom_at": "Γ", "layer_band_gap_hse06_eV": 1.8, "layer_band_gap_with_spin_orbit_eV": 1.16, "layer_ionisation_energy_eV": 5.39, "layer_electron_affinity_eV": 3.9, "layer_magnetic_order": "none", "layer_thickness_between_outermost_nuclei_Å": 12.88, "layer_strain_when_freed_percent": {"least": -2.4, "greatest": 5.2}, "layer_spacing_in_the_crystal_Å": 9.23, "shortest_contact_between_layers_Å": 3.43}, "ground_state": {"method": "r²SCAN+rVV10", "program": "dft", "energy_above_hull_meV_per_atom": 29, "magnetic_order": "none"}, "notes_on_the_results": {"notes": ["The layer changes its shape when it's freed, with atoms moving by up to 1.0 Å.", "Where the edges lie is less sure than the gap, since other valleys may come close.", "In HSE06, by the DFT code, at the same positions and without spin–orbit coupling, the layer's gap is 1.80 eV, indirect by 0.11 eV. The crystal's gap in HSE06 is 1.43 eV.", "In the DFT code's r²SCAN+rVV10, the layer's gap is 1.16 eV with spin–orbit coupling and 1.49 eV without. The edges weren't searched for, so the gap with it may be narrower.", "The shortest contact between the crystal's layers is Sn–Se, which may be partly a chemical bond, unlike those in the van der Waals crystals of our tests.", "The remaining notes are on the crystal's structure and ground state.", "The ground state's band edges weren't searched for again with spin–orbit coupling, so its gap with that may be too wide."]}, "run_times": {"this_property": ["r²SCAN+rVV10 single point, 6 runs (18 atoms): from 43 s (36 k-points) to 2.0 min (12 k-points, cell with vacuum) on 4 vCPUs (Intel Xeon), summing to 7.1 min.", "r²SCAN+rVV10 relaxation in a fixed cell, 7 runs (18 atoms, 12 k-points, cell with vacuum): from 30 s (7 steps) to 91 s (16 steps) on 16 vCPUs, summing to 5.6 min.", "r²SCAN+rVV10 single point with band energies, 4 runs (18 atoms, cell with vacuum): from 28 s (12 k-points, bands at 22 k-points) to 2.3 min (12 k-points, bands at 55 k-points) on 16 vCPUs, summing to 5.7 min.", "HSE06 single point with band energies, 2 runs (18 atoms): 41 s (6 k-points, bands at 1 k-point, cell with vacuum) and 93 s (40 k-points, bands at 7 k-points) on 32 vCPUs (Intel Xeon).", "r²SCAN+rVV10+SOC single point with band energies (18 atoms, 8 k-points, bands at 14 k-points, cell with vacuum): 4.1 min on 16 vCPUs (Intel Xeon).", "Together these used 5.8 vCPU-hours."]}}